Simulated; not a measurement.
{"formula": "Y3Ni2Rh2Si4", "space_group": "Immm", "property": "relaxed structure and formation energy", "method": {"name": "r²SCAN", "program": "dft", "known_error": "On alloys and other crystals with few anions or none in our tests, it missed measured formation enthalpies by 0.05 eV per atom and volumes by 1.5% on average. Its competing phases and elements may have used any of our builds. Put on one zero, their energies agreed within 0.13 meV per atom in nine of ten, but about one magnetic run in fifty ended in another state."}, "notes": ["A learned potential took the relaxation's first steps, and DFT finished it. No distortion of lower symmetry was looked for, except any that an order of spins or orbitals brings, so the crystal may be unstable against one.", "The hull is built from a list of measured and predicted phases of these elements, in the same method. Most of those were relaxed by a learned potential and then loosely by DFT, which in a few left the potential's cell as it was.", "In our tests the cohesive energies of 22 transition metals missed by 0.4 eV per atom on average, and a compound carries its elements' errors in proportion.", "The states at the Fermi level are averaged over about 0.1 eV.", "A label such as Y1 counts that element's sites, in the structure's order.", "The formation energy is relative to hcp Y (ferromagnetic in r²SCAN, unlike the real metal; the moments lower that metal by about 40 meV per Y atom), ferromagnetic fcc Ni, fcc Rh and diamond Si.", "Our list of phases has no other structure of this formula, so none was compared."], "values": {"formation_energy_eV_per_atom": -1.022, "energy_above_hull_meV_per_atom": 0, "cohesive_energy_eV_per_atom": 5.68, "band_gap_eV": 0.0, "states_at_fermi_level_per_eV_per_atom": 0.42, "unenhanced_sommerfeld_coefficient_mJ_per_K2_per_mol_of_atoms": 1.0, "density_g_per_cm3": 6.16, "volume_Å3_per_atom": 17.2, "magnetic_order": "none", "dimensions_of_bonding": 3, "is_polar": false, "nearest_neighbours_Å": {"Ni–Si": 2.26, "Rh–Si": 2.38, "Y–Si": 2.95, "Y–Ni": 3.03}, "neighbours": {"Y1": "4 Ni at 3.03 Å and 8 Si at 3.09 Å", "Y2": "6 Si (2 at 2.95 and 4 at 3.08 Å), 4 Ni at 3.05 Å and 4 Rh (2 at 3.18 and 2 at 3.20 Å)", "Ni": "3 Si (1 at 2.26 and 2 at 2.28 Å) and 6 Y (2 at 3.03 and 4 at 3.05 Å)", "Rh": "4 Si (2 at 2.38 and 2 at 2.41 Å), 4 Rh at 2.85 Å and 4 Y (2 at 3.18 and 2 at 3.20 Å)", "Si1": "2 Ni at 2.28 Å, 1 Si at 2.40 Å and 6 Y (2 at 2.95 and 4 at 3.09 Å)", "Si2": "1 Ni at 2.26 Å, 4 Rh (2 at 2.38 and 2 at 2.41 Å) and 4 Y at 3.08 Å"}, "shortest_distances_of_other_pairs_Å": {"Y–Y": 3.91}, "lowest_mixture_of_other_formulas": [{"formula": "Y2NiRh2Si3", "space_group": "Amm2", "share_of_atoms": 0.727, "formation_energy_eV_per_atom": -1.076, "structure_is_by_analogy": true}, {"formula": "YNiSi", "space_group": "I4_1md", "share_of_atoms": 0.273, "formation_energy_eV_per_atom": -0.839, "structure_is_by_analogy": true}], "energy_above_that_mixture_meV_per_atom": -10}, "structure": {"cell": {"a": 4.022, "b": 4.036, "c": 23.309}, "sites": [["Y", "2a", 0, 0, 0], ["Y", "4j", 0.5, 0, 0.3561], ["Ni", "4j", 0.5, 0, 0.0971], ["Rh", "4i", 0, 0, 0.2492], ["Si", "4i", 0, 0, 0.4486], ["Si", "4j", 0.5, 0, 0.1942]], "relaxed_in": "r²SCAN", "before_relaxation": {"source": "a guess, made by putting other elements into another crystal's structure, and relaxing or resizing it with learned potentials", "space_group": "Immm", "cell": {"a": 4.018, "b": 4.018, "c": 23.424}, "sites": [["Y", "2a", 0, 0, 0], ["Y", "4j", 0.5, 0, 0.3558], ["Ni", "4j", 0.5, 0, 0.097], ["Rh", "4i", 0, 0, 0.2493], ["Si", "4i", 0, 0, 0.449], ["Si", "4j", 0.5, 0, 0.1937]]}}, "notes_on_the_results": {"notes": ["The relaxed crystal is itself among the listed phases, one built by analogy with a form of Nd₃Ni₂Rh₂Si₄.", "No lower state came from starting with parallel or opposed spins."]}, "run_times": {"relaxation_and_ground_state": ["The learned potential PET-OMat, first guess at the structure, which DFT may not use (11 atoms): 7 s on 4 vCPUs (AMD EPYC).", "r²SCAN single point, 6 runs (11 atoms): from 10 s (200 k-points, light settings) to 35 s (200 k-points, spin-polarised, light settings) on 4 vCPUs (AMD EPYC), summing to 2.2 min.", "r²SCAN single point, 5 runs: from 11 s (11 atoms, 528 k-points) to 24 s (22 atoms, 100 k-points, spin-polarised, light settings) on 16 vCPUs (AMD EPYC), summing to 98 s.", "r²SCAN relaxation (11 atoms, 200 k-points, 6 steps): 13 s on 16 vCPUs (AMD EPYC).", "r²SCAN single point with band energies (11 atoms, 240 k-points, bands at 186 k-points): 13 s on 16 vCPUs (AMD EPYC).", "Together these used 42 vCPU-minutes."]}}